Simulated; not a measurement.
{"formula": "Y2Sc4S9", "space_group": "P-3c1", "property": "spin–orbit splittings at the band edges", "method": {"name": "r²SCAN with spin–orbit coupling", "program": "dft", "known_error": "In our tests on 11 semiconductors with no atom heavier than tellurium, r²SCAN's split-off energies were typically 5% under the measured ones (in Carrier and Wei, arXiv:cond-mat/0403409), while its gaps are usually too narrow, and its spin splittings have had only one test against measurement (Sakano et al., arXiv:1205.3005)."}, "notes": ["The bands, and so the gap, were made self-consistent with spin–orbit coupling, with no atom moved.", "The crystal has an inversion, which with time reversal keeps every level twofold, so no band's spins are split.", "Coordinates of k are in the reciprocal axes of the conventional cell.", "The remaining notes are on the crystal's structure and ground state.", "The gap in r²SCAN is typically 20 to 30% too narrow, by our tests."], "caution": "Some of these results are doubtful; see the notes after them.", "structure": {"cell": {"a": 6.603, "c": 17.906}, "sites": [["Y", "4c", 0, 0, 0.1485], ["Sc", "4d", "1/3", "2/3", 0.0118], ["Sc", "4d", "1/3", "2/3", 0.3191], ["S", "6f", 0.318, 0, 0.25], ["S", "12g", 0.0241, 0.3773, 0.9172]], "relaxed_in": "r²SCAN", "starting_structure": "a calculated one from the Alexandria database"}, "values": {"r²SCAN_gap_without_the_coupling_eV": 2.18, "r²SCAN_gap_with_the_coupling_eV": 2.17, "valence_top_at": "Γ", "conduction_bottom_at": "near k = (0.31, 0.31, 0)", "valence_spin_splitting_meV": 0, "valence_spin_splitting_coefficient_α_eV_Å": 0, "conduction_spin_splitting_meV": 0, "conduction_spin_splitting_coefficient_α_eV_Å": 0}, "ground_state": {"method": "r²SCAN", "program": "dft", "energy_above_hull_meV_per_atom": 52, "magnetic_order": "none"}, "notes_on_the_results": {"notes": ["Without the coupling, the valence edge at Γ has three levels within 79 meV. With it, the second pair of levels there lies 63 meV lower than the first, and the third 144 meV lower. The closest fit to one threefold level has a split-off energy of 97 meV. That doesn't count as a value, since without the coupling another level lies only 268 meV beyond them, and may be among those pairs.", "Without the coupling, the conduction edge isn't a threefold level that lies clear of the other bands, so it gets no split-off energy."]}, "run_times": {"this_property": ["r²SCAN+SOC single point with band energies (30 atoms, 36 k-points, with a search for the band edges over many further k-points): 31 s on 16 vCPUs (AMD EPYC)."]}}